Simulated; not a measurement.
{"formula": "Cs2Mn(SO4)F3", "space_group": "P2_1/c", "property": "Bader charges", "method": {"name": "r²SCAN+U (U = 1.7 eV on Mn), with Bader's analysis of the density", "program": "our DFT code", "known_error": "In our tests on over 100 crystals, our DFT code's and VASP's mean charges of an element differed by 0.01 e in the median, and by about 0.3 e at most, in perchlorates, where our DFT code's match a calculation with all the electrons."}, "notes": ["Sites are numbered by element in the order of the structure's list, and are given only where an element's atoms differ by 0.05 e or more.", "A Bader charge is not an oxidation state: in a salt it's usually smaller, and in an alloy it also counts how the atoms share the space.", "Our own script averages the atoms' charges, and gives any maximum of the density on a bond between two like atoms of a non-metal or metalloid to those atoms.", "The remaining notes are on the crystal's structure and ground state.", "In our tests on oxides, the gap in r²SCAN with a U missed measured ones by 0.5 eV on average, and was about as often too wide as too narrow.", "r²SCAN+U can choose the wrong magnetic order, or give one to a crystal that really has none."], "structure": {"cell": {"a": 7.427, "b": 11.654, "c": 9.235, "beta": 92.79}, "sites": [["Cs", "4e", 0.2061, 0.1859, 0.3282], ["Cs", "4e", 0.286, 0.6879, 0.8208], ["Mn", "2a", 0, 0, 0], ["Mn", "2b", 0.5, 0, 0], ["S", "4e", 0.2519, 0.0023, 0.7066], ["O", "4e", 0.1048, 0.0492, 0.7936], ["O", "4e", 0.1856, 0.5924, 0.1149], ["O", "4e", 0.3303, 0.0954, 0.6244], ["O", "4e", 0.3965, 0.5491, 0.3102], ["F", "4e", 0.0254, 0.6529, 0.4627], ["F", "4e", 0.2378, 0.0042, 0.0906], ["F", "4e", 0.482, 0.1519, 0.9517]], "relaxed_in": "r²SCAN+U (U = 1.7 eV on Mn)", "starting_structure": "a measured one from the Crystallography Open Database"}, "values": {"mean_charges_e": {"Cs": 0.93, "Mn": 2.01, "S": 4.06, "O": -1.42, "F": -0.75}, "charges_of_unlike_sites_e": {"O1": -1.44, "O2": -1.44, "O3": -1.44, "O4": -1.38}, "mean_basin_volumes_Å3": {"Cs": 36.1, "Mn": 7.7, "S": 3.6, "O": 17.0, "F": 15.4}}, "ground_state": {"method": "r²SCAN+U", "program": "our DFT code", "energy_above_hull_meV_per_atom": 0, "magnetic_order": "antiferromagnetic"}, "run_times": {"this_property": ["Our DFT code, r²SCAN+U single point with Bader charges (44 atoms, 48 k-points, spin-polarised): 3.2 min on 16 vCPUs (AMD EPYC)."]}}